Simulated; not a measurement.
{"formula": "BaCu2S2", "space_group": "Fddd", "property": "orbital make-up of the electronic states", "method": {"name": "r²SCAN, with Löwdin's projections of the states", "program": "our DFT code", "known_error": "In our tests on 61 crystals, our DFT code and VASP agreed within 0.05 eV on a centre and 1 point on a share nine times in ten, but another choice of orbitals often changes a share by 10 to 60% of itself, and typically moves a centre by 0.1 eV, or by 0.3 for an early metal's d and 0.7 for a metal's p."}, "notes": ["Our DFT code projects the states on free atoms' orbitals, made orthogonal by Löwdin's method, and our own script averages over energy, so counts and shares are approximate.", "A shell's centre is the mean energy of the middle 80% of its filled states, over all its element's atoms, and its marks are the means around their 10% and 90% points. Its count includes its share of the bonds, so a formally empty shell has one too.", "Energies are from the valence-band top, and states are counted down to −12 eV, or −17 for Ba 5p and S 3p. A shell may have gaps between its marks, so its centre is a mean and needn't be a level. Weight in a distant band can pull a mark far out, and the centre too.", "The shares of the highest filled and the lowest empty state are means over any states that are degenerate with them. Those within 0.3 eV can differ, since a flatter band nearby can outweigh that state.", "The rest of the states lies in shells that aren't named, such as most elements' outer s, or in no orbital, as between the atoms. At the lowest empty state it is so large that the named shells are a poor description. Most metals' empty p shells aren't projected on, so their neighbours' counts and shares take in part of that weight.", "The empty d shell of Ba is projected on for the shares, and not for the counts.", "The d shell of Ba is wide enough to take in part of the neighbours' states, so its weight in the filled states can be too high.", "These states are calculated without spin–orbit coupling, which would split Ba 5p.", "The remaining notes are on the crystal's structure and ground state.", "r²SCAN puts Cu's and Ag's filled d levels too high, so such a compound's gap is typically 0.6 to 1.1 eV too narrow, and can close."], "structure": {"origin_choice": 2, "cell": {"a": 7.398, "b": 10.377, "c": 10.433}, "sites": [["Ba", "8a", 0.125, 0.125, 0.125], ["Cu", "16f", 0.125, 0.5041, 0.125], ["S", "16g", 0.125, 0.125, 0.429]], "relaxed_in": "r²SCAN", "starting_structure": "a calculated one from the Alexandria database"}, "values": {"filled_shells": {"Ba 5p": {"electrons_per_atom": 6.0, "centre_eV": -13.81, "lower_mark_eV": -14.7, "upper_mark_eV": -13.0}, "Cu 3d": {"electrons_per_atom": 9.8, "centre_eV": -2.32, "lower_mark_eV": -4.2, "upper_mark_eV": -1.1}, "S 3p": {"electrons_per_atom": 5.2, "centre_eV": -4.03, "lower_mark_eV": -6.0, "upper_mark_eV": -0.9}}, "shares_within_0.3_eV_of_the_valence_band_top_percent": {"S 3p": 48, "Cu 3d": 46, "Ba 5d": 2, "the rest": 4}, "shares_within_0.3_eV_of_the_conduction_band_bottom_percent": {"Ba 5d": 78, "S 3p": 5, "Cu 3d": 4, "the rest": 13}, "shares_of_the_highest_filled_state_percent": {"S 3p": 56, "Cu 3d": 40, "the rest": 3}, "shares_of_the_lowest_empty_state_percent": {"Ba 5d": 5, "S 3p": 4, "Cu 3d": 3, "the rest": 88}}, "ground_state": {"method": "r²SCAN", "program": "our DFT code", "energy_above_hull_meV_per_atom": 57, "magnetic_order": "none"}, "notes_on_the_results": {"notes": ["The highest energy at which Ba 5p holds most of the states is −13.06 eV, with no empty range between that and the next filled states.", "The remaining notes are on the crystal's structure and ground state.", "The crystal lies 57 meV per atom above another structure of this formula, one from our own calculations in space group P2_1/c.", "Another structure of this formula, a measured one (COD 1521193) in space group Pnma, lies 47 meV per atom below the crystal."]}, "run_times": {"this_property": ["Our DFT code, r²SCAN single point with density of states, 2 runs (10 atoms, 5×5×5 k-mesh, 11×11×11 k-mesh for the density of states): 18 to 32 s each on 16 vCPUs (Intel Xeon).", "Of these, the runs added for the analysis of the shells (methods run: r²SCAN) used 4.8 vCPU-minutes.", "Of these, the runs added for the analysis of the band edges (methods run: r²SCAN) used 8.5 vCPU-minutes.", "A calculation may also rest on runs that weren't added for it."]}}